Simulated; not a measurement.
{"formula": "La4PN2", "space_group": "Cmcm", "property": "orbital make-up of the electronic states", "method": {"name": "r²SCAN, with Löwdin's projections of the states", "program": "our DFT code", "known_error": "In our tests on 61 crystals, our DFT code and VASP agreed within 0.05 eV on a centre and 1 point on a share nine times in ten, but another choice of orbitals often changes a share by 10 to 60% of itself, and typically moves a centre by 0.1 eV, or by 0.3 for an early metal's d and 0.7 for a metal's p."}, "notes": ["Our DFT code projects the states on free atoms' orbitals, made orthogonal by Löwdin's method, and our own script averages over energy, so counts and shares are approximate.", "A shell's centre is the mean energy of the middle 80% of its filled states, over all its element's atoms, and its marks are the means around their 10% and 90% points. Its count includes its share of the bonds, so a formally empty shell has one too.", "What a shell has below the lowest energy that is counted, as in the 2s bands of N, O and F, is left out, so its count can be short.", "Energies are from the Fermi level, and states are counted down to −12 eV. A shell may have gaps between its marks, so its centre is a mean and needn't be a level. Weight in a distant band can pull a mark far out, and the centre too.", "Densities of states are of both spins, and are converged to about 5%, except beside narrow peaks and in dips. Those at the Fermi level are averaged over about 0.1 eV, so beside a steep edge they take in its tail.", "The rest of the states lies in shells that aren't named, such as most elements' outer s, or in no orbital, as between the atoms. Most metals' empty p shells aren't projected on, so their neighbours' counts and shares take in part of that weight.", "The d shell of La is wide enough to take in part of the neighbours' states, so its weight in the filled states and at the Fermi level can be too high.", "The f shell of La is empty in the free atom, so its count is mixed in from other states, and its weight in the filled states and at the Fermi level depends much on the projection."], "caution": "The crystal's structure or ground state is in some doubt; see the notes after the results.", "structure": {"cell": {"a": 3.964, "b": 12.659, "c": 12.514}, "sites": [["La", "4a", 0, 0, 0], ["La", "4c", 0, 0.4278, 0.25], ["La", "8f", 0, 0.2724, 0.6122], ["P", "4c", 0, 0.0971, 0.25], ["N", "8f", 0, 0.3574, 0.0581]], "relaxed_in": "r²SCAN", "starting_structure": "a calculated one from the Alexandria database"}, "values": {"filled_shells": {"La 5d": {"electrons_per_atom": 1.8, "centre_eV": -2.22, "lower_mark_eV": -4.4, "upper_mark_eV": -0.2}, "La 4f": {"electrons_per_atom": 0.2, "centre_eV": -2.2, "lower_mark_eV": -3.5, "upper_mark_eV": -0.2}, "P 3p": {"electrons_per_atom": 3.7, "centre_eV": -2.74, "lower_mark_eV": -3.7, "upper_mark_eV": -1.9}, "N 2p": {"electrons_per_atom": 3.9, "centre_eV": -2.86, "lower_mark_eV": -3.7, "upper_mark_eV": -2.1}}, "states_at_the_fermi_level_per_eV_per_atom": 0.48, "mean_states_per_eV_per_atom_in_ranges_from_the_fermi_level": {"−1.5 to 0 eV": 0.29, "−0.3 to 0 eV": 0.57, "0 to 0.3 eV": 0.44, "0 to 1.5 eV": 0.69}, "shares_at_the_fermi_level_percent": {"La 5d": 79, "La 4f": 9, "N 2p": 4, "P 3p": 2, "the rest": 6}, "states_at_the_fermi_level_per_eV_per_atom_of_its_element": {"La 5d": 0.67, "La 4f": 0.076, "P 3p": 0.057, "N 2p": 0.065}}, "ground_state": {"method": "r²SCAN", "program": "our DFT code", "energy_above_hull_meV_per_atom": 58, "magnetic_order": "ferromagnetic", "kind_of_order_is_decided_in_this_method": false}, "notes_on_the_results": {"notes": ["Within 1.5 eV of the Fermi level the density of states, per eV and atom and averaged over about 0.1 eV, is highest (0.98) at +1.30 eV. Within 1.5 eV of the Fermi level it is lowest (0.011) at −1.45 eV.", "The remaining notes are on the crystal's structure and ground state.", "The magnetic order is undecided, since no order with opposed spins was tried. DFT often gives a metal weak moments that the real one lacks, so this one's may not be real."]}, "run_times": {"this_property": ["Our DFT code, r²SCAN single point with density of states, 4 runs (14 atoms, 1,734-point k-mesh for the density of states, spin-polarised): from 2.6 min (243 k-points) to 5.0 min (980 k-points) on 16 vCPUs (AMD EPYC), summing to 15 min."]}}